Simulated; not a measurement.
{"formula": "AuZnAl", "space_group": "F-43m", "property": "Bader charges", "method": {"name": "r²SCAN, with Bader's analysis of the density", "program": "our DFT code", "known_error": "In our tests on over 100 crystals, our DFT code's and VASP's mean charges of an element differed by 0.01 e in the median, and by about 0.3 e at most, in perchlorates, where our DFT code's match a calculation with all the electrons."}, "notes": ["A Bader charge is not an oxidation state: in a salt it's usually smaller, and in an alloy it also counts how the atoms share the space.", "Our own script averages the atoms' charges, and gives any maximum of the density on a bond between two like atoms of a non-metal or metalloid to those atoms.", "Electrons between the atoms, as in an electride, count as an atom's unless the density has a maximum there.", "The values leave out spin–orbit coupling."], "structure": {"cell": {"a": 6.011}, "sites": [["Au", "4a", 0, 0, 0], ["Zn", "4c", 0.25, 0.25, 0.25], ["Al", "4d", 0.75, 0.75, 0.75]], "relaxed_in": "r²SCAN", "starting_structure": "a calculated one from the Open Quantum Materials Database"}, "values": {"mean_charges_e": {"Au": -2.19, "Zn": 0.41, "Al": 1.78}, "mean_basin_volumes_Å3": {"Au": 30.8, "Zn": 14.7, "Al": 8.9}}, "ground_state": {"method": "r²SCAN", "program": "our DFT code", "energy_above_hull_meV_per_atom": 36, "magnetic_order": "none"}, "run_times": {"this_property": ["Our DFT code, r²SCAN single point with Bader charges (3 atoms, 16×16×16 k-mesh): 9 s on 4 vCPUs (AMD EPYC)."]}}